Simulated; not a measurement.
{"formula": "V2MoMn3", "space_group": "P4/mmm", "property": "electric field gradients and quadrupole couplings", "method": {"name": "r²SCAN", "program": "dft", "known_error": "In our tests on 74 crystals, none a known magnet or with a U, 83 quadrupole couplings lay typically 10% from the measured ones, but small ones can be far off, and in four salts with nearly degenerate d orbitals Fe's Mössbauer splittings were mostly 1.6 to 3 times too large."}, "notes": ["The gradients are for atoms at rest. Vzz is the tensor's principal value of largest size. A coupling is the size of eQVzz/h, for the isotope's tabulated quadrupole moment Q (Stone, IAEA, INDC(NDS)-0833, 2021). A site's number counts its element's sites in the structure's order.", "The gradients are those of the magnetic state, whose order, uneven filling of the orbitals or slight distortion can give a site a gradient or an asymmetry that the structure's symmetry forbids. Where it makes a site's atoms differ, the largest is given. An NQR line leaves out the hyperfine field of that order, which would split it.", "The remaining notes are on the crystal's structure and ground state.", "r²SCAN can give a metal moments that are too large, or that the real one lacks, and can choose the wrong order.", "r²SCAN's large moments on V made several metals' volumes over 5% too large in our tests."], "caution": "Some of these results are doubtful; see the notes after them.", "structure": {"cell": {"a": 2.971, "c": 9.171}, "sites": [["V", "2g", 0, 0, 0.3364], ["Mo", "1a", 0, 0, 0], ["Mn", "1d", 0.5, 0.5, 0.5], ["Mn", "2h", 0.5, 0.5, 0.1751]], "relaxed_in": "r²SCAN", "starting_structure": "a calculated one from the Alexandria database"}, "values": {"sites": {"V": {"Vzz_1e21_V_per_m2": -0.17, "asymmetry": 0.0, "Vzz_axis": "along c", "isotope": "51V", "quadrupole_coupling_size_MHz": 0.208, "highest_NQR_line_MHz": 0.045}, "Mo": {"Vzz_1e21_V_per_m2": 1.11, "asymmetry": 0.0, "isotope": "95Mo", "quadrupole_coupling_size_MHz": 0.591, "highest_NQR_line_MHz": 0.177}, "Mn1": {"Vzz_1e21_V_per_m2": 0.0}, "Mn2": {"Vzz_1e21_V_per_m2": 0.37, "asymmetry": 0.0, "isotope": "55Mn", "quadrupole_coupling_size_MHz": 2.97, "highest_NQR_line_MHz": 0.892}}}, "ground_state": {"method": "r²SCAN", "program": "dft", "energy_above_hull_meV_per_atom": 88, "magnetic_order": "ferrimagnetic"}, "notes_on_the_results": {"notes": ["At V, a coarser mesh of k-points changes the gradient by 9%.", "By Löwdin's projections, V's d orbitals hold 3.94 electrons, and dxy + dx²−y² − (dxz + dyz)/2 − dz² is −0.01, with z along the axis of Vzz. These counts move charge from anions to cations, so they compare only between sites with like neighbours, and to about 0.03 electron. A positive imbalance makes Vzz more positive, but uneven p orbitals, which aren't counted, often outweigh it.", "At Mn1, Vzz is under 0.005 in size, and is counted as zero.", "At Mo and Mn2, a coarser mesh of k-points may change the gradient by up to a quarter, or by 0.04 × 10²¹ V/m² where it is small."]}, "run_times": {"this_property": ["r²SCAN single point with electric field gradients, 2 runs (6 atoms, spin-polarised): 34 s (2,250 k-points) and 51 s (4,704 k-points) on 16 vCPUs (AMD EPYC).", "r²SCAN single point (6 atoms, 1,152 k-points, spin-polarised): 81 s on 4 vCPUs (Intel Xeon).", "Together these used 28 vCPU-minutes."]}}